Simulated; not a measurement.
{"formula": "YIrGa", "space_group": "Pnma", "property": "orbital make-up of the electronic states", "method": {"name": "r²SCAN, with Löwdin's projections of the states", "program": "our DFT code", "known_error": "In our tests on 61 crystals, our DFT code and VASP agreed within 0.05 eV on a centre and 1 point on a share nine times in ten, but another choice of orbitals often changes a share by 10 to 60% of itself, and typically moves a centre by 0.1 eV, or by 0.3 for an early metal's d and 0.7 for a metal's p."}, "notes": ["Our DFT code projects the states on free atoms' orbitals, made orthogonal by Löwdin's method, and our own script averages over energy, so counts and shares are approximate.", "A shell's centre is the mean energy of the middle 80% of its filled states, over all its element's atoms, and its marks are the means around their 10% and 90% points. Its count includes its share of the bonds, so a formally empty shell has one too.", "Energies are from the Fermi level, and states are counted down to −12 eV, or −17 for Y 4d, Ga 4s and Ga 4p. A shell may have gaps between its marks, so its centre is a mean and needn't be a level. Weight in a distant band can pull a mark far out, and the centre too.", "Densities of states are of both spins, and are converged to about 5%, except beside narrow peaks and in dips. Those at the Fermi level are averaged over about 0.1 eV, so beside a steep edge they take in its tail.", "The rest of the states lies in shells that aren't named, such as most elements' outer s, or in no orbital, as between the atoms. Most metals' empty p shells aren't projected on, so their neighbours' counts and shares take in part of that weight.", "The d shell of Y is wide enough to take in part of the neighbours' states, so its weight in the filled states and at the Fermi level can be too high.", "These states are calculated without spin–orbit coupling, which would split Ir 5d."], "values": {"filled_shells": {"Y 4d": {"electrons_per_atom": 2.0, "centre_eV": -2.71, "lower_mark_eV": -6.3, "upper_mark_eV": -0.4}, "Ir 5d": {"electrons_per_atom": 8.1, "centre_eV": -2.56, "lower_mark_eV": -4.0, "upper_mark_eV": -1.4}, "Ga 4s": {"electrons_per_atom": 1.2, "centre_eV": -6.93, "lower_mark_eV": -8.6, "upper_mark_eV": -2.4}, "Ga 4p": {"electrons_per_atom": 2.2, "centre_eV": -3.12, "lower_mark_eV": -5.7, "upper_mark_eV": -0.4}}, "states_at_the_fermi_level_per_eV_per_atom": 0.54, "mean_states_per_eV_per_atom_in_ranges_from_the_fermi_level": {"−1.5 to 0 eV": 0.49, "−0.3 to 0 eV": 0.62, "0 to 0.3 eV": 0.52, "0 to 1.5 eV": 0.51}, "shares_at_the_fermi_level_percent": {"Y 4d": 34, "Ga 4p": 31, "Ir 5d": 24, "Ga 4s": 2, "the rest": 8}, "states_at_the_fermi_level_per_eV_per_atom_of_its_element": {"Y 4d": 0.56, "Ir 5d": 0.4, "Ga 4s": 0.038, "Ga 4p": 0.5}}, "structure": {"cell": {"a": 6.841, "b": 4.309, "c": 7.711}, "sites": [["Y", "4c", 0.0215, 0.25, 0.1891], ["Ir", "4c", 0.2733, 0.25, 0.8914], ["Ga", "4c", 0.1578, 0.25, 0.5701]], "relaxed_in": "r²SCAN", "starting_structure": "a calculated one from the Materials Project"}, "ground_state": {"method": "r²SCAN", "program": "our DFT code", "energy_above_hull_meV_per_atom": 0, "magnetic_order": "none"}, "notes_on_the_results": {"notes": ["Within 1.5 eV of the Fermi level the density of states, per eV and atom and averaged over about 0.1 eV, is highest (0.71) at the lower end of that range. Within 1.5 eV of the Fermi level it is lowest (0.29) at −0.85 eV."]}, "run_times": {"this_property": ["Our DFT code, r²SCAN single point with density of states (12 atoms, 200 k-points, 1,350-point k-mesh for the density of states): 30 s on 16 vCPUs (AMD EPYC)."]}}